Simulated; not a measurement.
{"title": "Selective deposition: H₂ [hydrogen] on what Ru(dmbd)(CO)₃ [tricarbonyl(2,3-dimethylbutadiene)ruthenium] leaves on amorphous WO₃ with 4.1 OH per nm² (a model of tungsten's native oxide)", "notation": "A star marks what is bound to the surface. ·H marks a molecule or ligand that has taken up a hydrogen. dmbd is 2,3-dimethylbutadiene and CO is carbonyl. ·H₂ marks one that has taken up two. Where an atom is called the face's, it may be the fragment's.", "series": [{"series": "Selective deposition: H₂ [hydrogen] on what Ru(dmbd)(CO)₃ [tricarbonyl(2,3-dimethylbutadiene)ruthenium] leaves on each surface", "what_changes": "the surface"}, {"series": "Selective deposition: H₂ [hydrogen] on what each precursor leaves on amorphous WO₃ with 4.1 OH per nm² (a model of tungsten's native oxide)", "what_changes": "the precursor"}, {"series": "Selective deposition: each co-reactant on what Ru(dmbd)(CO)₃ [tricarbonyl(2,3-dimethylbutadiene)ruthenium] leaves on amorphous WO₃ with 4.1 OH per nm² (a model of tungsten's native oxide)", "what_changes": "the co-reactant"}], "method": {"slab": "The slab is a free film of fixed area, which a learned potential quenched from the melt, gave three split water molecules on top, and annealed. r²SCAN+rVV10 then relaxed it, and found no lower form in three anneals of 2 ps from 700 K. Its lower part is held, and its back is bare. It carries the product of the fastest first reaction that was found, O–H* + Ru(dmbd)(CO)₃ → O–Ru(CO)₃(dmbd·H)*. For this record DFT relaxed all but the 41 held atoms of the slab's 128 (RuW₂₄C₉H₁₆O₇₈), in a periodic cell of 13.00 by 13.00 Å at 120° (1.46 nm²) that is 32.5 Å high.", "dft": "Plane-wave PAW DFT, with a cutoff of 540 eV (around which the plane waves fade out), the Γ point alone, Gaussian smearing of 0.01 eV and a dipole correction. Each gas is one molecule in a box, at the same cutoff. Structures were converged on r²SCAN+rVV10's own forces, to 0.03 eV/Å unless a doubt says otherwise, by our optimiser, in which a learned potential only chooses the next point. Each energy is then a single point with a search for lower electronic states, magnetic ones included. The values in HSE06-D3(BJ), optB88-vdW, rev-vdW-DF2 and ωB97M-V are such single points on r²SCAN+rVV10's structures, and not those methods' own minima or saddles. ωB97M-V was run only where r²SCAN+rVV10 gives the slab a gap of over 1.2 eV in all the states concerned.", "search_for_poses": "The bound state is the lowest unreacted one that the searches for reactions met, so only places near the reacting sites were tried.", "search_for_reactions": "The sorts of reaction were chosen by rule, from the molecule's groups and the face's sites. Each was searched with the potential PET-MAD (PET-MAD-S 1.6, learned from r²SCAN without spin), with D3(BJ) added, from many docked starts at a few sites of each kind, by climbing from half-made bonds and by driving them. A second search with a learned potential proposed further paths. DFT followed the likeliest paths of the likeliest sorts, going by their tops and by how firmly their products are held. A product is its own path's, and a lower one may lie at another site. A saddle has a negative curvature in DFT, and was followed down on both sides. No barrier was searched for between the gas, the bound state and a path's own start. A lower path, or another reaction altogether, may exist.", "warnings": "The optimiser's points go through the program's interface for dynamics, which can warn of a trajectory's energy whenever the search jumps to an unrelated structure. A real change of electronic state at a given structure shows against its single point, and is then listed as a doubt.", "states": "All of these are r²SCAN+rVV10's, unless a key names another method. An atom's number is its place in the cell, and a bonded neighbour is any atom within about 1.3 times the sum of the covalent radii, which at a saddle can be a mere contact. Energies count from the surface before the step, with any arriving gas far away. An imaginary wavenumber is from DFT's curvature along a direction that the optimiser's model gave, so its size is a lower limit. A slab's gap and edges are those of the whole thin slab at its k-points, surface states and underside included, so they aren't the material's own. Where a molecule has no bound empty level, its LUMO is a state of its box. The dipole is the whole cell's, and is positive where its positive end is on top. Lists of vibrations hold the other atoms still, and so can give a smaller imaginary one. Positions are those of the molecule and the atoms that hold it, with the vacuum along +z."}, "known_errors": ["This method's transition states missed our check against measurements: r²SCAN+rVV10 put 18 of 19, mostly of small molecules on silicon and metals, lower against the gas than experiments do, and was off by 0.38 eV on average (76% of their mean size, or 3.7 decades in a rate at 250 °C), and rev-vdW-DF2 by 0.30 eV (59%). A second check judged r²SCAN+rVV10's mean errors by pass marks that we fixed beforehand. Its measurements are mostly of small molecules, and its desorptions mostly of weakly bound ones, near 200 K. The 55 free-energy barriers to desorption from metals were 22% off, mostly too high, which passes, but is no better than guessing one value for all (rev-vdW-DF2 was 30% off, mostly too low, and misses). Without Au and Ag r²SCAN+rVV10's error is 32%, which would miss. The 31 on bare oxides and graphite were 18% off, which passes (rev-vdW-DF2 was 29% off, and misses). The 20 prefactors of desorption were 1.5 decades off, mostly too high, which only just passes, but is no better than guessing one value for all. The 16 free-energy barriers to a first reaction on metals were 26% off, mostly too low, which misses (rev-vdW-DF2 was 26% off, mostly too low, and misses). The 14 free-energy barriers to a layer's decomposition on metals were 51% off, mostly too high, which misses, and is no better than guessing one value for all (rev-vdW-DF2 was 50% off, and misses). The worst was four times too high, in a perfect layer that left its fragments no free site, and 3 more layers gave no value. The 10 chances that a precursor reacts at a collision were 4.2 decades off, too high in 8, which misses, and is no better than guessing one value for all (rev-vdW-DF2 was 4.0 decades off, too high in 8, and misses). About half of those references are our estimates from the dose that saturates a face, whereas the calculation is for its best site. The 12 chances that H₂ or CH₄ reacts at a collision with a metal were 1.6 decades off, too high in 12, which passes (rev-vdW-DF2 was 1.0 decades off, too high in 10, and passes). The 43 full layers' densities were 27% off, which misses. On metals the outcome was right for 42 of 43 molecules that react on heating, and 18 of 27 that leave whole, which misses. Another 5 of its slowest cases hadn't ended. No rate was checked for a precursor of Mo, Ru or Hf, on a native oxide, or for any precursor on a layer.", "In r²SCAN+rVV10, 39 bound states moved by 0.02 eV on average (1% of the binding), and by 0.2 eV at most. The tops of 34 fastest reactions moved by 0.11 eV (11% of the barrier): four were lower by 0.1 to 0.5 eV, and three were higher, the worst by 0.8 and 1.2 eV. Once a slower reaction's top fell by 0.5 eV, which made it the fastest. Both searches share their potentials and their rules for sites, so they can miss the same path.", "Outside the rates, energies are electronic ones, extrapolated to no smearing, with no zero-point, thermal or entropy terms and no spin–orbit coupling. They hold for this slab and coverage, and the slab's size wasn't varied for this case.", "The face is one ideal slab, without steps, defects or impurities other than any that its description names, and it carries one such molecule in each cell.", "These are calculated steps on ideal slabs, and no forecast of whether or where a film grows, even where the methods agree. A rule that we built on such steps called 22 of 50 published cases of selective deposition rightly (44%), where always saying “no selectivity” gets 25."], "doubts": ["This is one patch of 1.5 nm² of one glass, whose sites differ from each other and from other patches'. All of its W is W(VI), where a real native oxide has lower oxides and the metal beneath it, which can take or give electrons.", "Some of these results are doubtful; see the notes after them."], "binding": {"value": {"quantity": "adsorption energy, which is negative where it binds. With its sign turned it's the barrier to desorption, if none lies in the way of adsorption", "eV": {"r²SCAN+rVV10": -0.11, "HSE06-D3(BJ)": -0.15, "optB88-vdW": -0.16, "rev-vdW-DF2": -0.12, "ωB97M-V": -0.11}, "agreement": "The slab's 5 methods with dispersion agree on the sign, and span 0.05 eV, or 45% of r²SCAN+rVV10's value."}, "held_by": "no bond or hydrogen bond, going by distances", "shortest_distances_Å": {"its H to the face's H": 2.2}, "states": {"the surface alone": {"bonded_neighbours_Å": {"H98": "O97 0.98"}, "bader_charges_e": {"H98": 0.62}, "gap_eV": {"r²SCAN+rVV10": 2.2, "HSE06-D3(BJ)": 2.85}, "band_edges_from_the_vacuum_eV": {"r²SCAN+rVV10": {"highest_filled": -6.39, "lowest_empty": -4.19}, "HSE06-D3(BJ)": {"highest_filled": -6.81, "lowest_empty": -3.96}}, "dipole_e_Å": 1.3}, "the free molecule": {"bonded_neighbours_Å": {"H129": "H130 0.74", "H130": "H129 0.74"}, "bader_charges_e": {"H129": 0.0, "H130": 0.0}, "homo_lumo_gap_eV": {"r²SCAN+rVV10": 10.91, "HSE06-D3(BJ)": 11.49}}, "the bound molecule": {"bonded_neighbours_Å": {"H98": "O97 0.96", "H129": "H130 0.75", "H130": "H129 0.75"}, "bader_charges_e": {"H98": 0.61, "H129": 0.01, "H130": 0.0, "sum over the atoms from the gas": 0.01}, "gap_eV": {"r²SCAN+rVV10": 2.08, "HSE06-D3(BJ)": 2.73}, "dipole_e_Å": 1.27}}, "vibrations": {"method": "r²SCAN+rVV10, harmonic, with imaginary wavenumbers written as negative", "moving_atoms": "H2", "zero_point_energy_less_the_reactants_eV": 0.06, "wavenumbers_per_cm": [4368, 406, 216, 173, 161, 122]}, "positions_Å": "O97 7.11 1.63 16.21; H98 7.50 0.80 16.51; H129 9.04 0.10 17.97; H130 8.57 -0.47 17.95"}, "notes_on_the_binding": ["HSE06-D3(BJ)'s values are less sure, since the program warned of the surface alone and the bound molecule (dispersion reference change)."], "reactions": [{"sort": "transfer of its hydrogen to the fragment's dmbd·H", "equation": "Ru(CO)₃(dmbd·H)* + H₂ → RuH(CO)₃* + dmbd·H₂", "reacting_bonds": {"where_the_path's_search_began": "with its hydrogen going to a CH₂ bonded to one C and one Ru", "bonds_to_form": ["H130–C112", "Ru106–H129"], "bonds_to_break": ["H129–H130"], "bonds_free_to_break_or_stay": ["Ru106–C112"]}, "outcome": "One saddle was found on the path.", "doubts": ["Some of these results are doubtful; see the notes after them."], "values": [{"quantity": "barrier, from the bound molecule to the highest saddle", "eV": {"r²SCAN+rVV10": 1.15, "HSE06-D3(BJ)": 0.96, "optB88-vdW": 1.21, "rev-vdW-DF2": 1.19}, "agreement": "The slab's 4 methods with dispersion span 0.25 eV, or 22% of r²SCAN+rVV10's value."}, {"quantity": "energy of the highest saddle, from the reactants apart", "eV": {"r²SCAN+rVV10": 1.05, "HSE06-D3(BJ)": 0.81, "optB88-vdW": 1.06, "rev-vdW-DF2": 1.07}, "agreement": "The slab's 4 methods with dispersion agree on the sign, and span 0.26 eV, or 25% of r²SCAN+rVV10's value."}, {"quantity": "energy of the path's last minimum, from the reactants apart. It lies near or above the products apart, and no barrier between the two is known", "eV": {"r²SCAN+rVV10": 0.36, "HSE06-D3(BJ)": 0.08, "optB88-vdW": 0.37, "rev-vdW-DF2": 0.43}, "agreement": "The slab's 4 methods with dispersion agree on the sign, and span 0.35 eV, or 97% of r²SCAN+rVV10's value."}, {"quantity": "reaction energy with the by-product in the gas, from the reactants apart"}], "notes": ["HSE06-D3(BJ)'s values are less sure, since the program warned of the surface before the step, the saddle, the path's end, the adsorbed complex and the surface after the step (dispersion reference change)."], "states": [{"state": "the path's start", "is": "a minimum", "energy_eV": 0.65, "lengths_Å": {"H130–C112": 2.44, "Ru106–H129": 1.88, "H129–H130": 0.8, "Ru106–C112": 2.22}, "other_bonds_since_the_reactants": "Ru106–H130 formed, and Ru106–C108 and Ru106–C110 parted"}, {"state": "the saddle", "is": "a saddle", "energy_eV": 1.05, "lengths_Å": {"H130–C112": 1.55, "Ru106–H129": 1.69, "H129–H130": 1.05, "Ru106–C112": 2.34}, "angles_deg": {"H129–H130–C112": 163, "Ru106–C112–H130": 46, "H130–H129–Ru106": 72, "C112–Ru106–H129": 78}, "imaginary_wavenumber_per_cm": 962, "bonded_neighbours_Å": {"Ru106": "H129 1.69, H130 1.69, C125 1.86, C127 1.95, C123 1.97, C112 2.34, O100 2.10", "C112": "H121 1.09, H122 1.10, C110 1.48, Ru106 2.34", "H129": "Ru106 1.69", "H130": "Ru106 1.69"}, "bader_charges_e": {"Ru106": 1.07, "C112": -0.21, "H129": -0.12, "H130": 0.15}, "gap_eV": {"r²SCAN+rVV10": 0.68, "HSE06-D3(BJ)": 1.32}, "dipole_e_Å": 1.06, "other_bonds_since_the_reactants": "Ru106–C108 and Ru106–C110 parted"}, {"state": "the path's end", "is": "a minimum", "energy_eV": 0.36, "lengths_Å": {"H130–C112": 1.13, "Ru106–H129": 1.61, "H129–H130": 2.12, "Ru106–C112": 2.67}, "bonded_neighbours_Å": {"Ru106": "H129 1.61, H130 1.95, C127 1.85, C125 1.86, C123 2.06, O100 2.10", "C112": "H121 1.08, H122 1.10, H130 1.13, C110 1.49", "H129": "Ru106 1.61", "H130": "C112 1.13, Ru106 1.95"}, "bader_charges_e": {"Ru106": 1.04, "C112": -0.02, "H129": -0.14, "H130": -0.04}, "gap_eV": {"r²SCAN+rVV10": 1.22, "HSE06-D3(BJ)": 1.96}, "dipole_e_Å": 1.15, "other_bonds_since_the_reactants": "Ru106–H130 formed, and Ru106–C108 and Ru106–C110 parted"}, {"state": "the surface after the step", "is": "a minimum", "lengths_Å": {"Ru106–H129": 1.62}, "bonded_neighbours_Å": {"Ru106": "H129 1.62, C127 1.86, C125 1.86, C123 2.03, O100 2.08, O56 2.16", "H129": "Ru106 1.62"}, "bader_charges_e": {"Ru106": 1.13, "H129": -0.17}, "gap_eV": {"r²SCAN+rVV10": 2.1, "HSE06-D3(BJ)": 2.95}, "band_edges_from_the_vacuum_eV": {"r²SCAN+rVV10": {"highest_filled": -7.31, "lowest_empty": -5.21}, "HSE06-D3(BJ)": {"highest_filled": -7.91, "lowest_empty": -4.96}}, "dipole_e_Å": 0.5, "other_bonds_since_the_reactants": "O56–Ru106 formed"}, {"state": "the leaving gas", "is": "a molecule of C₆H₁₂", "lengths_Å": {"H130–C112": 1.09}, "bonded_neighbours_Å": {"C112": "H130 1.09, H121 1.09, H122 1.10, C110 1.50", "H130": "C112 1.09"}, "bader_charges_e": {"C112": 0.04, "H130": -0.01}, "homo_lumo_gap_eV": {"r²SCAN+rVV10": 5.24, "HSE06-D3(BJ)": 5.47}}], "vibrations_at_its_top": {"method": "r²SCAN+rVV10, harmonic, with imaginary wavenumbers written as negative", "moving_atoms": "C6H13", "zero_point_energy_less_the_reactants_eV": 0.09, "wavenumbers_per_cm": [3141, 3135, 3129, 3098, 3091, 3054, 3048, 3026, 3005, 3001, 2986, 2013, 1950, 1677, 1498, 1495, 1486, 1478, 1472, 1464, 1448, 1400, 1393, 1388, 1290, 1227, 1190, 1185, 1122, 1080, 1037, 1030, 983, 971, 962, 920, 894, 793, 713, 661, 571, 508, 444, 416, 405, 314, 290, 195, 160, 139, 132, 98, 96, 91, 55, 43, -957]}, "positions_Å": {"the saddle": "O100 7.02 4.64 16.79; H101 7.18 5.60 21.44; Ru106 6.70 3.77 18.68; C107 7.45 6.65 21.39; C108 8.04 7.07 20.07; C109 7.96 8.54 19.80; C110 8.57 6.20 19.18; C111 9.13 6.65 17.86; C112 8.68 4.75 19.47; H113 8.14 6.86 22.21; H114 6.54 7.23 21.59; H115 6.96 8.82 19.47; H116 8.15 9.11 20.72; H117 8.66 8.87 19.04; H118 9.96 7.35 17.99; H119 8.37 7.17 17.26; H120 9.47 5.80 17.28; H121 8.65 4.49 20.52; H122 9.63 4.39 19.06; C123 5.51 5.27 19.14; C125 6.49 2.99 20.35; C127 5.25 2.68 17.96; H129 7.87 2.65 18.22; H130 8.37 3.47 18.65", "the surface after the step": "O56 10.07 3.50 16.60; O100 7.41 4.67 16.52; Ru106 8.83 4.54 18.03; C123 9.80 6.23 17.47; C125 10.03 4.18 19.41; C127 7.65 5.30 19.25; H129 8.18 3.12 18.44"}, "notes_on_the_results": {"doubts": ["The path's start lies 0.65 eV above the reactants apart. No path up to it was converged, so a higher saddle may lie there."]}}, {"sort": "scission of its H–H bond across the fragment's bond to the face", "equation": "Ru(CO)₃(dmbd·H)* + H₂ → RuH(CO)₃(dmbd·H)* + H*, with that H on an atom that held the fragment, and then RuC₉H₁₂O₃ leaves to the gas", "reacting_bonds": {"where_the_path's_search_began": "with its hydrogen going to an O atom bonded to one Ru and one W", "bonds_to_form": ["H130–O100", "Ru106–H129"], "bonds_to_break": ["H129–H130"], "bonds_free_to_break_or_stay": ["Ru106–O100"]}, "outcome": "One saddle was found on the path. The by-product was then taken away and the rest relaxed by DFT, with no saddle for its leaving searched for.", "doubts": ["Some of these results are doubtful; see the notes after them."], "values": [{"quantity": "barrier, from the bound molecule to the highest saddle", "eV": {"r²SCAN+rVV10": 1.18, "HSE06-D3(BJ)": 1.11, "optB88-vdW": 1.18, "rev-vdW-DF2": 1.17, "ωB97M-V": 1.16}, "agreement": "The slab's 5 methods with dispersion span 0.07 eV, or 6% of r²SCAN+rVV10's value."}, {"quantity": "energy of the highest saddle, from the reactants apart", "eV": {"r²SCAN+rVV10": 1.08, "HSE06-D3(BJ)": 0.95, "optB88-vdW": 1.03, "rev-vdW-DF2": 1.05, "ωB97M-V": 1.05}, "agreement": "The slab's 5 methods with dispersion agree on the sign, and span 0.13 eV, or 12% of r²SCAN+rVV10's value."}, {"quantity": "reaction energy with all the products on the surface, from the reactants apart", "eV": {"r²SCAN+rVV10": -0.06, "HSE06-D3(BJ)": -0.35, "optB88-vdW": -0.02, "rev-vdW-DF2": -0.1, "ωB97M-V": -0.03}, "agreement": "The slab's 5 methods with dispersion agree on the sign, and span 0.33 eV, about a value near zero."}, {"quantity": "reaction energy with the by-product in the gas, from the reactants apart"}, {"quantity": "desorption energy of the by-product, which includes the surface's relaxation afterwards, with no barrier searched for"}], "notes": ["HSE06-D3(BJ)'s values are less sure, since the program warned of the surface before the step, the saddle, the path's end, the adsorbed complex and the product without its by-product (dispersion reference change)."], "states": [{"state": "the saddle", "is": "a saddle", "energy_eV": 1.08, "lengths_Å": {"H130–O100": 2.2, "Ru106–H129": 2.69, "H129–H130": 0.75, "Ru106–O100": 2.86}, "angles_deg": {"H129–H130–O100": 147, "Ru106–O100–H130": 61, "H130–H129–Ru106": 76, "O100–Ru106–H129": 62}, "imaginary_wavenumber_per_cm": 72, "bonded_neighbours_Å": {"O100": "W45 1.78", "Ru106": "C125 1.80, C123 1.96, C127 1.96, C112 2.20, C110 2.26, C108 2.33", "H129": "H130 0.75", "H130": "H129 0.75"}, "bader_charges_e": {"O100": -1.04, "Ru106": 0.97, "H129": 0.0, "H130": 0.01, "sum over the atoms from the gas": 0.01}, "gap_eV": {"r²SCAN+rVV10": 2.64, "HSE06-D3(BJ)": 3.34}, "dipole_e_Å": 1.71}, {"state": "the path's end", "is": "a minimum", "energy_eV": -0.06, "lengths_Å": {"H130–O100": 1.0, "Ru106–H129": 1.66, "H129–H130": 1.42, "Ru106–O100": 3.69}, "bonded_neighbours_Å": {"O100": "H130 1.00, W45 1.88", "Ru106": "H129 1.66, C127 1.91, C123 1.91, C125 1.94, C112 2.25, C110 2.25, C108 2.34", "H129": "Ru106 1.66", "H130": "O100 1.00"}, "bader_charges_e": {"O100": -1.15, "Ru106": 0.87, "H129": -0.27, "H130": 0.6, "sum over the atoms from the gas": 0.32}, "gap_eV": {"r²SCAN+rVV10": 1.42, "HSE06-D3(BJ)": 2.05}}, {"state": "the product without its by-product", "bonded_neighbours_Å": {"O100": "H130 0.96, W45 1.91", "H130": "O100 0.96"}, "bader_charges_e": {"O100": -1.15, "H130": 0.62}, "gap_eV": {"r²SCAN+rVV10": 2.8, "HSE06-D3(BJ)": 3.79}, "dipole_e_Å": 0.49}], "notes_on_the_results": {"doubts": ["Its top has no imaginary vibration among the atoms that were moved, so it's very flat, or needs more of the face to move.", "Its by-product was taken away and the rest relaxed. A short scan of any bond that held it met nothing harder than the reaction itself, but no saddle was searched for, so the rate is an upper limit."]}}, {"sort": "displacement of the fragment's CO", "equation": "Ru(CO)₃(dmbd·H)* + H₂ → Ru(CO)₂(dmbd·H)(H₂)* + CO", "reacting_bonds": {"where_the_path's_search_began": "at the grafted Ru", "bonds_to_form": ["Ru106–H130"], "bonds_to_break": ["Ru106–C127"], "pairs_that_the_search_drew_together": ["Ru106–H129"], "bonds_free_to_break_or_stay": ["H129–H130"]}, "outcome": "One saddle was found on the path.", "doubts": ["Some of these results are doubtful; see the notes after them."], "values": [{"quantity": "barrier, from the bound molecule to the highest saddle", "eV": {"r²SCAN+rVV10": 1.43, "HSE06-D3(BJ)": 1.39, "optB88-vdW": 1.34, "rev-vdW-DF2": 1.4, "ωB97M-V": 1.26}, "agreement": "The slab's 5 methods with dispersion span 0.17 eV, or 12% of r²SCAN+rVV10's value."}, {"quantity": "energy of the highest saddle, from the reactants apart", "eV": {"r²SCAN+rVV10": 1.33, "HSE06-D3(BJ)": 1.23, "optB88-vdW": 1.18, "rev-vdW-DF2": 1.28, "ωB97M-V": 1.15}, "agreement": "The slab's 5 methods with dispersion agree on the sign, and span 0.18 eV, or 14% of r²SCAN+rVV10's value."}, {"quantity": "reaction energy with all the products on the surface, from the reactants apart", "eV": {"r²SCAN+rVV10": 0.8, "HSE06-D3(BJ)": 0.67, "optB88-vdW": 0.8, "ωB97M-V": 0.52}}, {"quantity": "reaction energy with the by-product in the gas, from the reactants apart"}, {"quantity": "desorption energy of the by-product, which includes the surface's relaxation afterwards, with no barrier searched for"}], "notes": ["HSE06-D3(BJ)'s values are less sure, since the program warned of the surface before the step, the saddle, the path's end, the adsorbed complex and the surface after the step (dispersion reference change)."], "states": [{"state": "the saddle", "is": "a saddle", "energy_eV": 1.33, "lengths_Å": {"Ru106–H130": 2.86, "Ru106–C127": 3.94, "Ru106–H129": 3.08, "H129–H130": 0.75}, "angles_deg": {"C127–Ru106–H130": 49, "H129–H130–Ru106": 101}, "imaginary_wavenumber_per_cm": 70, "bonded_neighbours_Å": {"Ru106": "C125 1.83, C123 1.90, C108 2.15, C110 2.24, C112 2.28, O100 2.14", "C127": "O128 1.13", "H129": "H130 0.75", "H130": "H129 0.75"}, "bader_charges_e": {"Ru106": 0.96, "C127": 1.2, "H129": 0.04, "H130": -0.04}, "gap_eV": {"r²SCAN+rVV10": 2.01, "HSE06-D3(BJ)": 2.84}, "dipole_e_Å": 1.22}, {"state": "the path's end", "is": "a minimum", "energy_eV": 0.8, "lengths_Å": {"Ru106–H130": 1.81, "Ru106–C127": 4.63, "Ru106–H129": 1.81, "H129–H130": 0.83}, "bonded_neighbours_Å": {"Ru106": "H129 1.81, H130 1.81, C125 1.83, C123 1.94, C108 2.23, C112 2.23, C110 2.24, O100 2.18", "C127": "O128 1.13", "H129": "H130 0.83, Ru106 1.81", "H130": "H129 0.83, Ru106 1.81"}, "bader_charges_e": {"Ru106": 0.96, "C127": 1.2, "H129": 0.01, "H130": 0.02}, "gap_eV": {"r²SCAN+rVV10": 2.42, "HSE06-D3(BJ)": 3.08}, "dipole_e_Å": 1.25}, {"state": "the surface after the step", "is": "a minimum", "lengths_Å": {"Ru106–H130": 1.82, "Ru106–H129": 1.82, "H129–H130": 0.83}, "bonded_neighbours_Å": {"Ru106": "H129 1.82, H130 1.82, C125 1.83, C123 1.94, C108 2.23, C112 2.23, C110 2.24, O100 2.17", "H129": "H130 0.83, Ru106 1.82", "H130": "H129 0.83, Ru106 1.82"}, "bader_charges_e": {"Ru106": 0.96, "H129": 0.01, "H130": 0.03}, "gap_eV": {"r²SCAN+rVV10": 2.43, "HSE06-D3(BJ)": 3.09}, "band_edges_from_the_vacuum_eV": {"r²SCAN+rVV10": {"highest_filled": -6.66, "lowest_empty": -4.23}, "HSE06-D3(BJ)": {"highest_filled": -7.08, "lowest_empty": -3.99}}, "dipole_e_Å": 1.27}], "notes_on_the_results": {"doubts": ["At the saddle none of the step's own bonds is clearly forming or breaking: each is either well beyond a bond's length or little changed by the unstable mode, in which H130 moves most. So it's either a very loose saddle or that of another motion on the way, such as a group's turning. Values that rest on it are this path's, and a better path may lie lower."]}}], "rates": {"about": "Rates are by transition-state theory, from each named method's energies on r²SCAN+rVV10's structures, with a value for each temperature. The spread is the range of the methods' logarithms. rev-vdW-DF2 and optB88-vdW are close kin, so their agreement shows little. Gases are ideal, with their translation, rigid rotation, symmetry number and spin. Calculated vibrations are r²SCAN+rVV10's harmonic ones, of the whole molecule and of the surface's light atoms that it engages. A small imaginary one counts as real, and any under 50 cm⁻¹ is raised to that. Estimated vibrations come from a rule of ours, which turns a gas's rigid motions into soft vibrations and is fitted to calculated ones, so their prefactors are only typical ones. On 919 calculated states, most of them outside that fit, it misses the free energy's thermal part by 12% on average (about 13-fold in a rate at 280 °C), and by far more with bulky ligands, so it's shifted to match a like calculated state where there is one. Where H₂ meets a precursor's fragment, the estimate for a top or an added product is instead the median of the like calculated ones, which misses those by 7% on average. Every site is taken to cover 0.2 nm², to match the calculated one, to ignore its neighbours and to trap each molecule that strikes it while it's empty. Desorption follows from that by detailed balance. “At once” marks a constant over kT/h, about 10¹³ s⁻¹, where this theory fails and no spread is given. A reaction's rate is how fast an unreacted site is converted for good, if that were its only reaction. A product can fall back until its by-product leaves, or until a further step uses it up, which is assumed to take a second. Only the time that a site spends unreacted is counted, so a rate can exceed that step's. The rate includes the wait for a molecule, so it can't exceed the collisions, and methods that all reach that limit may still differ on the barrier. Tunnelling, other conformers and a weakly bound molecule's free gliding are left out, so the spread isn't the whole error. These are single steps on an ideal face, and not rates of growth.", "celsius": [150, 250, 350, 450], "gas_pressure_Pa": 10, "log10_collisions_with_a_site_per_second": [5.3, 5.2, 5.2, 5.1], "the_whole_molecule": {"vibrations": "calculated", "entropy_of_adsorption_J_per_mol_K_at_250_C_and_1_bar": -79, "desorption": {"log10_prefactor_per_second_at_250_C": 13.1, "log10_rate_constant_per_second": {"r²SCAN+rVV10": ["at once", 13.0, 13.0, 13.0], "rev-vdW-DF2": [12.8, 12.9, 12.9, 12.9], "optB88-vdW": [12.4, 12.5, 12.6, 12.7], "HSE06-D3(BJ)": [12.4, 12.5, 12.6, 12.7], "ωB97M-V": [12.9, 12.9, 13.0, 13.0], "spread": [null, 0.5, 0.4, 0.3]}}, "log10_share_of_sites_taken_if_it_did_not_react": {"r²SCAN+rVV10": [-7.7, -7.8, -7.8, -7.9], "rev-vdW-DF2": [-7.5, -7.7, -7.7, -7.8], "optB88-vdW": [-7.1, -7.3, -7.4, -7.5], "HSE06-D3(BJ)": [-7.1, -7.3, -7.5, -7.5], "ωB97M-V": [-7.6, -7.7, -7.8, -7.8], "spread": [0.6, 0.5, 0.4, 0.4]}}, "reactions": [{"equation": "Ru(CO)₃(dmbd·H)* + H₂ → RuH(CO)₃* + dmbd·H₂", "vibrations": "calculated", "over_its_transition_state_from_the_bound_molecule": {"log10_prefactor_per_second_at_250_C": 12.1, "log10_rate_constant_per_second": {"r²SCAN+rVV10": [-1.3, 1.3, 3.0, 4.3], "rev-vdW-DF2": [-1.7, 1.0, 2.7, 4.0], "optB88-vdW": [-2.0, 0.7, 2.5, 3.8], "HSE06-D3(BJ)": [1.0, 3.1, 4.6, 5.6], "spread": [3.0, 2.4, 2.1, 1.8]}}, "log10_reverse_rate_constant_per_second": {"r²SCAN+rVV10": [5.3, 6.7, 7.6, 8.3], "rev-vdW-DF2": [5.8, 7.1, 8.0, 8.6], "optB88-vdW": [5.2, 6.6, 7.5, 8.2], "HSE06-D3(BJ)": [4.8, 6.3, 7.3, 8.0], "spread": [1.0, 0.8, 0.7, 0.6]}, "log10_chance_that_a_colliding_molecule_reacts_before_it_leaves": {"r²SCAN+rVV10": [-14.2, -11.7, -10.0, -8.7], "rev-vdW-DF2": [-14.5, -11.9, -10.2, -8.9], "optB88-vdW": [-14.4, -11.8, -10.1, -8.8], "HSE06-D3(BJ)": [-11.4, -9.4, -8.1, -7.1], "spread": [3.1, 2.5, 2.1, 1.8]}, "log10_rate_per_site_per_second_if_it_were_the_only_reaction": {"r²SCAN+rVV10": [-9.0, -6.5, -4.8, -3.6], "rev-vdW-DF2": [-9.2, -6.7, -5.0, -3.7], "optB88-vdW": [-9.1, -6.6, -4.9, -3.7], "HSE06-D3(BJ)": [-6.1, -4.2, -2.9, -1.9], "spread": [3.1, 2.5, 2.1, 1.8]}}, {"equation": "Ru(CO)₃(dmbd·H)* + H₂ → RuH(CO)₃(dmbd·H)* + H*, with that H on an atom that held the fragment, and then RuC₉H₁₂O₃ leaves to the gas", "vibrations": "calculated and estimated", "over_its_transition_state_from_the_bound_molecule": {"log10_prefactor_per_second_at_250_C": 12.0, "log10_rate_constant_per_second": {"r²SCAN+rVV10": [-2.0, 0.7, 2.5, 3.8], "rev-vdW-DF2": [-1.9, 0.8, 2.6, 3.9], "optB88-vdW": [-2.0, 0.7, 2.5, 3.8], "HSE06-D3(BJ)": [-1.1, 1.4, 3.1, 4.3], "ωB97M-V": [-1.8, 0.9, 2.7, 3.9], "spread": [0.9, 0.7, 0.6, 0.5]}}, "log10_rate_per_site_per_second_if_it_were_the_only_reaction": {"r²SCAN+rVV10": [-9.7, -7.1, -5.4, -4.1], "rev-vdW-DF2": [-9.4, -6.9, -5.1, -3.9], "optB88-vdW": [-9.1, -6.7, -5.0, -3.7], "HSE06-D3(BJ)": [-8.3, -6.0, -4.4, -3.2], "ωB97M-V": [-9.4, -6.9, -5.1, -3.9], "spread": [1.4, 1.1, 1.0, 0.9]}}, {"equation": "Ru(CO)₃(dmbd·H)* + H₂ → Ru(CO)₂(dmbd·H)(H₂)* + CO", "vibrations": "calculated and estimated", "over_its_transition_state_from_the_bound_molecule": {"log10_prefactor_per_second_at_250_C": 14.5, "log10_rate_constant_per_second": {"r²SCAN+rVV10": [-2.4, 0.8, 3.0, 4.6], "rev-vdW-DF2": [-2.0, 1.1, 3.3, 4.8], "optB88-vdW": [-1.3, 1.7, 3.8, 5.3], "HSE06-D3(BJ)": [-1.8, 1.3, 3.4, 4.9], "ωB97M-V": [-0.4, 2.4, 4.4, 5.8], "spread": [2.0, 1.6, 1.4, 1.2]}}, "log10_reverse_rate_constant_per_second": {"r²SCAN+rVV10": [7.6, 8.8, 9.7, 10.3], "rev-vdW-DF2": [8.8, 9.8, 10.5, 11.0], "optB88-vdW": [9.3, 10.2, 10.9, 11.3], "HSE06-D3(BJ)": [7.2, 8.5, 9.4, 10.1], "ωB97M-V": [6.3, 7.8, 8.8, 9.6], "spread": [3.0, 2.4, 2.1, 1.7]}, "desorption_of_its_by_product": {"log10_prefactor_per_second_at_250_C": 13.3, "log10_rate_constant_per_second": {"r²SCAN+rVV10": [10.9, 11.4, 11.7, 11.9], "rev-vdW-DF2": [11.6, 11.9, 12.1, 12.3], "optB88-vdW": [10.5, 11.0, 11.4, 11.6], "HSE06-D3(BJ)": [10.7, 11.2, 11.5, 11.8], "ωB97M-V": [10.9, 11.3, 11.6, 11.9], "spread": [1.1, 0.9, 0.7, 0.7]}}, "log10_chance_that_a_colliding_molecule_reacts_before_it_leaves": {"r²SCAN+rVV10": [-15.4, -12.2, -10.0, -8.4], "rev-vdW-DF2": [-14.8, -11.7, -9.6, -8.1], "optB88-vdW": [-13.7, -10.8, -8.9, -7.6], "HSE06-D3(BJ)": [-14.2, -11.3, -9.2, -7.7], "ωB97M-V": [-13.3, -10.5, -8.6, -7.2], "spread": [2.1, 1.7, 1.4, 1.2]}, "log10_rate_per_site_per_second_if_it_were_the_only_reaction": {"r²SCAN+rVV10": [-10.1, -7.0, -4.8, -3.3], "rev-vdW-DF2": [-9.6, -6.5, -4.5, -3.0], "optB88-vdW": [-8.4, -5.6, -3.8, -2.4], "HSE06-D3(BJ)": [-9.0, -6.1, -4.1, -2.6], "ωB97M-V": [-8.0, -5.3, -3.4, -2.0], "spread": [2.1, 1.7, 1.4, 1.3]}}]}, "notes_on_the_results": {"doubts": ["The fragment is taken as given. By r²SCAN+rVV10 at 250 °C and 10 Pa it forms at 10^-0.5 s⁻¹ for each site, and falls back at 10^6.4 s⁻¹.", "D3's coefficients for W switch near these structures, by a step of about 0.12 eV for each such atom, so HSE06-D3(BJ)'s values are less sure."]}, "run_times": ["r²SCAN+rVV10 relaxation, with the learned potential PET-MAD choosing the steps, 18 runs (105 to 130 atoms): 78 to 2,260 s each on 16 vCPUs (AMD EPYC, Intel Xeon).", "r²SCAN+rVV10 single point, with a search for lower electronic states, 27 runs (105 to 130 atoms): 99 to 802 s each on 16 vCPUs (AMD EPYC, Intel Xeon).", "r²SCAN+rVV10 relaxation of a molecule in the DFT code, with the learned potential PET-MAD choosing the steps, 4 runs (2 to 18 atoms): 13 to 114 s each on 8 vCPUs (AMD EPYC, Intel Xeon).", "r²SCAN+rVV10 single point of a molecule in the DFT code, with a search for lower electronic states, 4 runs (2 to 18 atoms): 18 to 144 s each on 8 vCPUs (AMD EPYC, Intel Xeon).", "search for the step's paths with the learned potential PET-MAD and D3(BJ), 3 runs (130 atoms): 4,794 to 5,458 s each on 16 vCPUs (AMD EPYC, Intel Xeon).", "first guesses at the step's saddles with the learned potential PET-MAD and D3(BJ), 3 runs (130 atoms): 487 to 516 s each on 16 vCPUs (AMD EPYC).", "searches for saddles and their ends with a learned potential, and not DFT, 9 runs (130 atoms): 7 to 453 s each on one shared H100.", "turning groups about their bonds, with no energies, 3 runs: 2 to 5 s each on 4 vCPUs (AMD EPYC, Intel Xeon).", "checks of the proposed structures with the learned potential PET-MAD and D3(BJ), 3 runs (130 atoms): 373 to 585 s each on 8 vCPUs (AMD EPYC, Intel Xeon).", "r²SCAN+rVV10 search for saddles and their ends in the DFT code, with the learned potential PET-MAD choosing the steps, 4 runs (130 atoms): 1,965 to 2,719 s each on 32 vCPUs (AMD EPYC, Intel Xeon).", "r²SCAN+rVV10 search for saddles and their ends in the DFT code, with the learned potential PET-MAD choosing the steps, 2 runs (130 atoms): 2,655 to 7,800 s each on 16 vCPUs (AMD EPYC, Intel Xeon).", "anneals by molecular dynamics, and relaxations with a learned potential, and not DFT, 4 runs (112 to 130 atoms): 13 to 56 s each on one shared H100.", "rev-vdW-DF2 single point of a molecule in the DFT code, with a search for lower electronic states, 4 runs (2 to 18 atoms): 10 to 81 s each on 8 vCPUs (AMD EPYC, Intel Xeon).", "optB88-vdW single point of a molecule in the DFT code, with a search for lower electronic states, 4 runs (2 to 18 atoms): 10 to 51 s each on 8 vCPUs (AMD EPYC, Intel Xeon).", "HSE06-D3(BJ) single point of a molecule in the DFT code, with a search for lower electronic states, 4 runs (2 to 18 atoms): 9 to 29 s each on 8 vCPUs (AMD EPYC, Intel Xeon).", "rev-vdW-DF2 single point, with a search for lower electronic states, 4 runs (105 to 130 atoms): 43 to 215 s each on 16 vCPUs (AMD EPYC, Intel Xeon).", "optB88-vdW single point, with a search for lower electronic states, 4 runs (105 to 130 atoms): 50 to 199 s each on 16 vCPUs (AMD EPYC, Intel Xeon).", "HSE06-D3(BJ) single point, with a search for lower electronic states, 4 runs (105 to 130 atoms): 429 to 980 s each on 16 vCPUs (AMD EPYC, Intel Xeon).", "rev-vdW-DF2 single points on 4 structures in the DFT code, with a search for lower electronic states, 2 runs (130 atoms): 408 to 835 s each on 16 vCPUs (Intel Xeon).", "optB88-vdW single points on 4 structures in the DFT code, with a search for lower electronic states, 2 runs (130 atoms): 400 to 562 s each on 16 vCPUs (Intel Xeon).", "HSE06-D3(BJ) single points on 4 structures in the DFT code, with a search for lower electronic states, 2 runs (130 atoms): 2,241 to 2,324 s each on 16 vCPUs (Intel Xeon).", "ωB97M-V single point of a molecule in the DFT code, with a search for lower electronic states, 3 runs (2 atoms): 25 to 49 s each on 8 vCPUs (AMD EPYC, Intel Xeon).", "ωB97M-V single point, with a search for lower electronic states, 3 runs (105 to 130 atoms): 1,326 to 2,689 s each on 16 vCPUs (AMD EPYC, Intel Xeon).", "rev-vdW-DF2 single points on 3 structures in the DFT code, with a search for lower electronic states (130 atoms): 172 s on 16 vCPUs (AMD EPYC).", "optB88-vdW single points on 3 structures in the DFT code, with a search for lower electronic states (130 atoms): 703 s on 16 vCPUs (Intel Xeon).", "HSE06-D3(BJ) single points on 3 structures in the DFT code, with a search for lower electronic states (130 atoms): 1,856 s on 16 vCPUs (AMD EPYC).", "ωB97M-V single points on 3 structures in the DFT code, with a search for lower electronic states (130 atoms): 10,329 s on 16 vCPUs (Intel Xeon).", "ωB97M-V single points on 4 structures in the DFT code, with a search for lower electronic states (130 atoms): 19,280 s on 16 vCPUs (Intel Xeon).", "search for the lowest product with the learned potential PET-MAD and D3(BJ) (130 atoms): 365 s on 16 vCPUs (Intel Xeon).", "r²SCAN+rVV10 search near a path's top in the DFT code, with the learned potential PET-MAD choosing the steps (130 atoms): 409 s on 16 vCPUs (AMD EPYC).", "a run of the DFT code that needed more memory (128 atoms): 3,228 s on 16 vCPUs (Intel Xeon).", "ωB97M-V single point, with a search for lower electronic states (128 atoms): 4,125 s on 32 vCPUs (Intel Xeon).", "r²SCAN+rVV10 force constants by finite differences in the DFT code, 16 runs (25 to 130 atoms): 132 to 2,818 s each on 16 vCPUs (AMD EPYC, Intel Xeon).", "r²SCAN+rVV10 force constants by finite differences in the DFT code, 2 runs (2 to 18 atoms): 25 to 574 s each on 8 vCPUs (AMD EPYC).", "r²SCAN+rVV10 relaxation of a molecule in the DFT code, with the learned potential PET-MAD choosing the steps (25 atoms): 42 s on 16 vCPUs (AMD EPYC).", "r²SCAN+rVV10 single point of a molecule in the DFT code, with a search for lower electronic states (25 atoms): 50 s on 16 vCPUs (AMD EPYC).", "rev-vdW-DF2 single point of a molecule in the DFT code, with a search for lower electronic states (25 atoms): 23 s on 16 vCPUs (AMD EPYC).", "optB88-vdW single point of a molecule in the DFT code, with a search for lower electronic states (25 atoms): 28 s on 16 vCPUs (AMD EPYC).", "HSE06-D3(BJ) single point of a molecule in the DFT code, with a search for lower electronic states (25 atoms): 89 s on 16 vCPUs (AMD EPYC).", "ωB97M-V single point of a molecule in the DFT code, with a search for lower electronic states (25 atoms): 107 s on 16 vCPUs (AMD EPYC)."]}